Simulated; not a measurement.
{"formula": "Fe10O11", "space_group": "P-1", "property": "electric field gradients and quadrupole couplings", "method": {"name": "r²SCAN+U (U = 2.5 eV on Fe)", "program": "dft", "known_error": "In our tests on 74 crystals, none a known magnet or with a U, 83 quadrupole couplings lay typically 10% from the measured ones, but small ones can be far off, and in four salts with nearly degenerate d orbitals Fe's Mössbauer splittings were mostly 1.6 to 3 times too large."}, "notes": ["The gradients are for atoms at rest. Vzz is the tensor's principal value of largest size. A coupling is the size of eQVzz/h, for the isotope's tabulated quadrupole moment Q (Stone, IAEA, INDC(NDS)-0833, 2021). A site's number counts its element's sites in the structure's order.", "The gradients are those of the magnetic state, whose order, uneven filling of the orbitals or slight distortion can give a site a gradient or an asymmetry that the structure's symmetry forbids. Where it makes a site's atoms differ, the largest is given. An NQR line leaves out the hyperfine field of that order, which would split it.", "The remaining notes are on the crystal's structure and ground state.", "In our tests on oxides, the gap in r²SCAN with a U missed measured ones by 0.5 eV on average, and was about as often too wide as too narrow.", "r²SCAN+U can choose the wrong magnetic order, or give one to a crystal that really has none."], "caution": "Some of these results are doubtful; see the notes after them.", "structure": {"cell": {"a": 5.339, "b": 6.699, "c": 6.773, "alpha": 107.16, "beta": 99.28, "gamma": 104.33}, "sites": [["Fe", "2i", 0.0603, 0.6857, 0.9179], ["Fe", "2i", 0.1551, 0.0552, 0.7387], ["Fe", "2i", 0.2255, 0.402, 0.5641], ["Fe", "2i", 0.324, 0.7678, 0.3607], ["Fe", "2i", 0.4115, 0.1606, 0.1838], ["O", "1a", 0, 0, 0], ["O", "2i", 0.0809, 0.3748, 0.8282], ["O", "2i", 0.1752, 0.7235, 0.6535], ["O", "2i", 0.2567, 0.072, 0.4485], ["O", "2i", 0.3288, 0.447, 0.2904], ["O", "2i", 0.4409, 0.8397, 0.0965]], "relaxed_in": "r²SCAN+U (U = 2.5 eV on Fe)", "starting_structure": "a calculated one from the Materials Project"}, "values": {"sites": {"Fe1": {"Vzz_1e21_V_per_m2": 1.91, "asymmetry": 0.58}, "Fe2": {"Vzz_1e21_V_per_m2": 18.0, "asymmetry": 0.12}, "Fe3": {"Vzz_1e21_V_per_m2": 16.4, "asymmetry": 0.2}, "Fe4": {"Vzz_1e21_V_per_m2": 15.0, "asymmetry": 0.23}, "Fe5": {"Vzz_1e21_V_per_m2": 15.0, "asymmetry": 0.23}, "O1": {"Vzz_1e21_V_per_m2": 2.48, "asymmetry": 0.92, "Vzz_axis": "at 19° to its shortest bond (to Fe)", "isotope": "17O", "quadrupole_coupling_size_MHz": 1.53, "highest_NQR_line_MHz": 0.41}, "O2": {"Vzz_1e21_V_per_m2": -3.75, "asymmetry": 0.22, "Vzz_axis": "towards a neighbouring Fe", "isotope": "17O", "quadrupole_coupling_size_MHz": 2.32, "highest_NQR_line_MHz": 0.69}, "O3": {"Vzz_1e21_V_per_m2": -1.56, "asymmetry": 0.61, "Vzz_axis": "at 89° to its shortest bond (to Fe)", "isotope": "17O", "quadrupole_coupling_size_MHz": 0.968, "highest_NQR_line_MHz": 0.273}, "O4": {"Vzz_1e21_V_per_m2": 0.75, "asymmetry": 0.93, "Vzz_axis": "at 31° to its shortest bond (to Fe)", "isotope": "17O", "quadrupole_coupling_size_MHz": 0.462, "highest_NQR_line_MHz": 0.124}, "O5": {"Vzz_1e21_V_per_m2": -2.83, "asymmetry": 0.54, "Vzz_axis": "towards a neighbouring Fe", "isotope": "17O", "quadrupole_coupling_size_MHz": 1.75, "highest_NQR_line_MHz": 0.5}, "O6": {"Vzz_1e21_V_per_m2": -2.73, "asymmetry": 0.81, "Vzz_axis": "towards a neighbouring Fe", "isotope": "17O", "quadrupole_coupling_size_MHz": 1.69, "highest_NQR_line_MHz": 0.462}}}, "ground_state": {"method": "r²SCAN+U", "program": "dft", "energy_above_hull_meV_per_atom": 51, "magnetic_order": "antiferromagnetic"}, "notes_on_the_results": {"notes": ["By Löwdin's projections, O2's p orbital along the axis of Vzz holds 1.80 electrons, and the two across it 1.72 each on average; O5's p orbital along the axis of Vzz holds 1.80 electrons, and the two across it 1.74 each on average; O6's p orbital along the axis of Vzz holds 1.79 electrons, and the two across it 1.73 each on average. These counts move charge from anions to cations, so they compare only between sites with like neighbours, and to about 0.03 electron. In our tests an imbalance of under 0.2 electron followed the gradient poorly.", "Where the asymmetry is near 1, Vzz's sign and axis say little.", "The remaining notes are on the crystal's structure and ground state.", "Another structure of this formula, one from the Materials Project in space group P-1 too but with its atoms arranged differently, lies 9 meV per atom below the crystal.", "The lowest calculated mixture of competing phases rests on the fitted energy of Fe, with which that metal's compounds are usually off by 0.1 eV for each of its atoms, and seldom by over 0.3. Alloys and other metal-rich compounds of Fe are left out in r²SCAN+U, and one of them might lower the mixture.", "The electrons with a U may settle in several states, and this is the lowest that a search found in this cell."]}, "run_times": {"this_property": ["r²SCAN+U single point with electric field gradients (42 atoms, 96 k-points, spin-polarised): 1.8 min on 16 vCPUs (AMD EPYC).", "r²SCAN+U single point (42 atoms, 96 k-points, spin-polarised): 2.3 min on 16 vCPUs (AMD EPYC).", "Together these used 65 vCPU-minutes."]}}